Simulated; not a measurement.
{"formula": "Mg14FeVO16", "space_group": "Pmmm", "property": "electric field gradients and quadrupole couplings", "method": {"name": "r²SCAN+U (U = 2.5 eV on Fe and 1 eV on V)", "program": "dft", "known_error": "In our tests on 74 crystals, none a known magnet or with a U, 83 quadrupole couplings lay typically 10% from the measured ones, but small ones can be far off, and in four salts with nearly degenerate d orbitals Fe's Mössbauer splittings were mostly 1.6 to 3 times too large."}, "notes": ["The gradients are for atoms at rest. Vzz is the tensor's principal value of largest size. A coupling is the size of eQVzz/h, for the isotope's tabulated quadrupole moment Q (Stone, IAEA, INDC(NDS)-0833, 2021). A site's number counts its element's sites in the structure's order.", "The gradients are those of the magnetic state, whose order, uneven filling of the orbitals or slight distortion can give a site a gradient or an asymmetry that the structure's symmetry forbids. Where it makes a site's atoms differ, the largest is given. An NQR line leaves out the hyperfine field of that order, which would split it.", "The remaining notes are on the crystal's structure and ground state.", "In our tests on oxides, the gap in r²SCAN with a U missed measured ones by 0.5 eV on average, and was about as often too wide as too narrow.", "r²SCAN+U can choose the wrong magnetic order, or give one to a crystal that really has none."], "caution": "Some of these results are doubtful; see the notes after them.", "values": {"sites": {"Mg1": {"Vzz_1e21_V_per_m2": -0.81, "asymmetry": 0.01, "isotope": "25Mg", "quadrupole_coupling_size_MHz": 3.88, "highest_NQR_line_MHz": 1.16}, "Mg2": {"Vzz_1e21_V_per_m2": 0.28, "asymmetry": 0.02, "isotope": "25Mg", "quadrupole_coupling_size_MHz": 1.33, "highest_NQR_line_MHz": 0.397}, "Mg3": {"Vzz_1e21_V_per_m2": -0.26, "asymmetry": 0.68, "isotope": "25Mg", "quadrupole_coupling_size_MHz": 1.25, "highest_NQR_line_MHz": 0.349}, "Mg4": {"Vzz_1e21_V_per_m2": 0.28, "asymmetry": 0.23, "isotope": "25Mg", "quadrupole_coupling_size_MHz": 1.34, "highest_NQR_line_MHz": 0.399}, "Mg5": {"Vzz_1e21_V_per_m2": -0.09, "asymmetry": 0.39, "isotope": "25Mg", "quadrupole_coupling_size_MHz": 0.432, "highest_NQR_line_MHz": 0.126}, "Mg6": {"Vzz_1e21_V_per_m2": -0.25, "asymmetry": 0.06, "isotope": "25Mg", "quadrupole_coupling_size_MHz": 1.21, "highest_NQR_line_MHz": 0.362}, "Mg7": {"Vzz_1e21_V_per_m2": -0.186, "asymmetry": 0.46, "isotope": "25Mg", "quadrupole_coupling_size_MHz": 0.895, "highest_NQR_line_MHz": 0.258}, "Fe": {"Vzz_1e21_V_per_m2": 18.1, "asymmetry": 0.17}, "V": {"Vzz_1e21_V_per_m2": -0.69, "asymmetry": 0.08, "Vzz_axis": "along a (towards a neighbouring O)", "isotope": "51V", "quadrupole_coupling_size_MHz": 0.862, "highest_NQR_line_MHz": 0.185}, "O1": {"Vzz_1e21_V_per_m2": 0.31, "asymmetry": 0.78, "isotope": "17O", "quadrupole_coupling_size_MHz": 0.191, "highest_NQR_line_MHz": 0.052}, "O2": {"Vzz_1e21_V_per_m2": 2.33, "asymmetry": 0.68, "isotope": "17O", "quadrupole_coupling_size_MHz": 1.44, "highest_NQR_line_MHz": 0.403}, "O3": {"Vzz_1e21_V_per_m2": -0.122, "asymmetry": 0.32, "isotope": "17O", "quadrupole_coupling_size_MHz": 0.076, "highest_NQR_line_MHz": 0.022}, "O4": {"Vzz_1e21_V_per_m2": 1.92, "asymmetry": 0.01, "isotope": "17O", "quadrupole_coupling_size_MHz": 1.19, "highest_NQR_line_MHz": 0.356}, "O5": {"Vzz_1e21_V_per_m2": -0.32, "asymmetry": 0.98, "isotope": "17O", "quadrupole_coupling_size_MHz": 0.199, "highest_NQR_line_MHz": 0.053}, "O6": {"Vzz_1e21_V_per_m2": 1.94, "asymmetry": 0.16, "isotope": "17O", "quadrupole_coupling_size_MHz": 1.2, "highest_NQR_line_MHz": 0.358}, "O7": {"Vzz_1e21_V_per_m2": 0.72, "asymmetry": 0.97, "isotope": "17O", "quadrupole_coupling_size_MHz": 0.448, "highest_NQR_line_MHz": 0.119}, "O8": {"Vzz_1e21_V_per_m2": 1.02, "asymmetry": 0.01, "isotope": "17O", "quadrupole_coupling_size_MHz": 0.632, "highest_NQR_line_MHz": 0.19}, "O9": {"Vzz_1e21_V_per_m2": -0.152, "asymmetry": 0.05, "isotope": "17O", "quadrupole_coupling_size_MHz": 0.094, "highest_NQR_line_MHz": 0.028}}}, "structure": {"cell": {"a": 4.234, "b": 8.413, "c": 8.465}, "sites": [["Mg", "1a", 0, 0, 0], ["Mg", "1e", 0, 0.5, 0], ["Mg", "2o", 0.5, 0.2495, 0], ["Mg", "2p", 0.5, 0.249, 0.5], ["Mg", "2s", 0.5, 0, 0.2504], ["Mg", "2t", 0.5, 0.5, 0.249], ["Mg", "4u", 0, 0.2491, 0.248], ["Fe", "1c", 0, 0, 0.5], ["V", "1g", 0, 0.5, 0.5], ["O", "1b", 0.5, 0, 0], ["O", "1d", 0.5, 0, 0.5], ["O", "1f", 0.5, 0.5, 0], ["O", "1h", 0.5, 0.5, 0.5], ["O", "2m", 0, 0.251, 0], ["O", "2n", 0, 0.2468, 0.5], ["O", "2q", 0, 0, 0.242], ["O", "2r", 0, 0.5, 0.2457], ["O", "4v", 0.5, 0.2504, 0.251]], "relaxed_in": "r²SCAN+U (U = 2.5 eV on Fe and 1 eV on V)", "starting_structure": "a calculated one from the Materials Project"}, "ground_state": {"method": "r²SCAN+U", "program": "dft", "energy_above_hull_meV_per_atom": 31, "magnetic_order": "antiferromagnetic"}, "notes_on_the_results": {"notes": ["By Löwdin's projections, V's d orbitals hold 3.71 electrons, and dxy + dx²−y² − (dxz + dyz)/2 − dz² is −0.01, with z along the axis of Vzz. These counts move charge from anions to cations, so they compare only between sites with like neighbours, and to about 0.03 electron. A positive imbalance makes Vzz more positive, but uneven p orbitals, which aren't counted, often outweigh it.", "Where the asymmetry is near 1, Vzz's sign and axis say little.", "The remaining notes are on the crystal's structure and ground state.", "The lowest calculated mixture of competing phases rests on the fitted energy of Fe, with which that metal's compounds are usually off by 0.1 eV for each of its atoms, and seldom by over 0.3. Alloys and other metal-rich compounds of Fe are left out in r²SCAN+U, and one of them might lower the mixture.", "The electrons with a U may settle in several states, and this is the lowest that a search found in this cell."]}, "run_times": {"this_property": ["r²SCAN+U single point with electric field gradients (64 atoms, 96 k-points, spin-polarised): 57 s on 16 vCPUs (AMD EPYC).", "r²SCAN+U single point (64 atoms, 96 k-points, spin-polarised): 92 s on 16 vCPUs (AMD EPYC).", "Together these used 40 vCPU-minutes."]}}